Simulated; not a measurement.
{"formula": "Ti2CS", "space_group": "P6_3/mmc", "property": "sound speeds, the Debye temperature, and rough estimates of the thermal conductivity", "method": {"name": "Christoffel's equation for sound, starting from the crystal as relaxed in PBEsol", "program": "dft", "run_in": "PBEsol", "by_quantity": ["Debye temperature, longitudinal speed of sound, transverse speed of sound: PBEsol, from the elastic constants"], "in_general": "The elastic constants, from strained cells in the ground state's own method, give the speeds and the Debye temperature. Cahill's model gives the conductivity of a glass, and Slack's formula a rough one for the crystal, with no scattering calculated and the anharmonicity guessed from Poisson's ratio. In our test on 51 measured crystals, with r²SCAN's elastic constants, Slack's was typically off by a factor of 2.6, either way. The ground state's own program gives the stresses. Our own scripts fit the elastic constants to them, and apply the published formulas."}, "structure": {"cell": {"a": 3.166, "c": 11.143}, "sites": [["Ti", "4f", "1/3", "2/3", 0.5997], ["C", "2a", 0, 0, 0], ["S", "2c", "1/3", "2/3", 0.25]], "relaxed_in": "PBEsol", "starting_structure": "a measured one from the Crystallography Open Database"}, "values": {"longitudinal_sound_speed_of_a_polycrystal_in_km/s": 9.02, "shear_sound_speed_of_a_polycrystal_in_km/s": 5.5, "Debye_mean_of_the_sound_speeds_in_km/s": 6.06, "highest_sound_speed_in_any_direction_in_km/s": 9.38, "lowest_sound_speed_in_any_direction_in_km/s": 5.12, "acoustic_impedance_of_a_polycrystal_in_MRayl": 43.3, "Debye_temperature_from_the_elastic_constants_in_K": 786, "least_lattice_thermal_conductivity_at_300_K_by_Cahill's_model_in_W/(m_K)": 1.49, "lattice_thermal_conductivity_at_300_K_by_Slack's_formula_in_W/(m_K)": null}, "notes_on_the_results": {"notes": ["Sound, from the elastic constants by the DFT code's PBEsol: in a polycrystal 9.02 km/s lengthwise and 5.50 in shear, from a bulk modulus of 197 GPa, a shear modulus of 145 GPa and a density of 4.80 g/cm³. Its acoustic impedance is 43.3 MRayl.", "The three waves' speeds in km/s are 8.63, 6.12 and 5.12 along a; 8.91, 6.12 and 6.12 along c. Over all directions they range from 5.12 to 9.38.", "Debye temperature: 786 K, from a mean speed of 6.06 km/s, which is over the single crystal's directions and weights the slowest waves most.", "Cahill's model gives 1.49 W/(m K) at 300 K for the conductivity that its lattice would have as a glass, which is roughly the least that it could have.", "In PBEsol it is a metal, whose electrons carry and scatter heat, so Slack's estimate is left out."]}, "run_times": {"this_calculation": ["PBEsol relaxation in a fixed cell for the elastic constants, 4 runs (8 atoms, 2,646 k-points): from 5 s (3 steps) to 41 s (4 steps) on 16 vCPUs, summing to 83 s."]}}